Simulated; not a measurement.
{"formula": "Sc2Co3Ir", "space_group": "R-3m", "property": "plasma frequency and Fermi velocity", "method": {"name": "r²SCAN", "program": "The DFT code and BoltzTraP2 26.3.1", "known_error": "In our tests on 28 metals, its plasma frequencies missed the measured ones by 13% in the median and were mostly too high, most of all in the magnets Fe and FeSn, at 1.7 and 2.6 times the measured."}, "notes": ["BoltzTraP2 interpolated the bands from 288 irreducible k-points. The sums over the Fermi surface are at 300 K, without spin–orbit coupling. The plasma frequency is Drude's, unscreened. All electrons are taken to have one mean free path λ, which isn't calculated. Correlations that make electrons heavier are left out.", "These are the figures of the magnetic order that is given, and can change much with that order.", "The remaining notes are on the crystal's structure and ground state.", "r²SCAN puts the magnetic metals Cr, Fe and Co too low in energy beside many of their compounds, so one that has been made can seem unstable, most of all where that element is among its competing phases.", "r²SCAN can give a metal moments that are too large, or that the real one lacks, and can choose the wrong order."], "structure": {"cell": {"a": 4.797, "c": 13.105}, "sites": [["Sc", "6c", 0, 0, 0.382], ["Co", "9d", 0.5, 0, 0.5], ["Ir", "3a", 0, 0, 0]], "relaxed_in": "r²SCAN", "starting_structure": "a calculated one from the Alexandria database"}, "values": {"plasma_frequency_eV": 3.58, "rms_fermi_velocity_1e5_m_per_s": 3.14, "resistivity_times_mean_free_path_1e-16_ohm_m2": 13.9, "lowest_plasma_frequency_eV": 3.49, "highest_plasma_frequency_eV": 3.62, "resistivity_times_mean_free_path_along_best_axis_1e-16_ohm_m2": 13.7, "resistivity_times_mean_free_path_along_worst_axis_1e-16_ohm_m2": 14.0, "spin_polarisation_of_current_percent": 13}, "ground_state": {"method": "r²SCAN", "program": "dft", "energy_above_hull_meV_per_atom": 18, "magnetic_order": "ferromagnetic"}, "notes_on_the_results": {"notes": ["The plasma frequency is 3.62 eV in the ab plane and 3.49 along c, with a root mean square of 3.58.", "The resistivity times λ is 14.0 × 10⁻¹⁶ Ω m² in the ab plane and 13.7 along c, with a harmonic mean of 13.9.", "The mean plasma frequency is 2.69 eV for the majority spin and 2.36 eV for the minority spin, which add in squares. In these sums the two spins have 0.14 and 0.58 states per eV and atom, with root-mean-square velocities of 5.33 and 2.31 × 10⁵ m/s. With one relaxation time, the current's spin polarisation is 13%, in favour of the majority spin."]}, "run_times": {"this_property": ["r²SCAN single point with band energies, 3 runs (6 atoms, 1,296 k-points, spin-polarised): from 12 s (bands at 111 k-points) to 17 s (bands at 288 k-points) on 16 vCPUs (AMD EPYC), summing to 44 s.", "BoltzTraP2, band interpolation and Boltzmann transport, 2 runs (6 atoms, 13 bands): 9 s (111 irreducible k-points) and 11 s (288 irreducible k-points) on 4 vCPUs (AMD EPYC).", "Together these used 13 vCPU-minutes."]}}